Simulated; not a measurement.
{"formula": "CaC2", "space_group": "I4/mmm", "property": "orbital make-up of the electronic states", "method": {"name": "r²SCAN, with Löwdin's projections of the states", "program": "our DFT code", "known_error": "In our tests on 61 crystals, our DFT code and VASP agreed within 0.05 eV on a centre and 1 point on a share nine times in ten, but another choice of orbitals often changes a share by 10 to 60% of itself, and typically moves a centre by 0.1 eV, or by 0.3 for an early metal's d and 0.7 for a metal's p."}, "notes": ["Our DFT code projects the states on free atoms' orbitals, made orthogonal by Löwdin's method, and our own script averages over energy, so counts and shares are approximate.", "A shell's centre is the mean energy of the middle 80% of its filled states, over all its element's atoms, and its marks are the means around their 10% and 90% points. Its count includes its share of the bonds, so a formally empty shell has one too.", "Energies are from the valence-band top, and states are counted down to −17 eV. A shell may have gaps between its marks, so its centre is a mean and needn't be a level. Weight in a distant band can pull a mark far out, and the centre too.", "The shares of the highest filled and the lowest empty state are means over any states that are degenerate with them. Those within 0.3 eV can differ, since a flatter band nearby can outweigh that state.", "The rest of the states lies in shells that aren't named, such as most elements' outer s, or in no orbital, as between the atoms. Most metals' empty p shells aren't projected on, so their neighbours' counts and shares take in part of that weight.", "The empty d shell of Ca is projected on for the shares, and not for the counts.", "The d shell of Ca is wide enough to take in part of the neighbours' states, so its weight in the filled states can be too high.", "The remaining notes are on the crystal's structure and ground state.", "The gap in r²SCAN is typically 20 to 30% too narrow, by our tests."], "values": {"filled_shells": {"C 2p": {"electrons_per_atom": 3.3, "centre_eV": -2.13, "lower_mark_eV": -7.1, "upper_mark_eV": -0.7}}, "shares_within_0.3_eV_of_the_valence_band_top_percent": {"C 2p": 66, "Ca 3d": 17, "the rest": 18}, "shares_within_0.3_eV_of_the_conduction_band_bottom_percent": {"Ca 3d": 56, "C 2p": 42, "the rest": 1}, "shares_of_the_highest_filled_state_percent": {"C 2p": 66, "Ca 3d": 20, "the rest": 14}, "shares_of_the_lowest_empty_state_percent": {"Ca 3d": 58, "C 2p": 41, "the rest": 1}}, "structure": {"cell": {"a": 3.867, "c": 6.392}, "sites": [["Ca", "2a", 0, 0, 0], ["C", "4e", 0, 0, 0.4021]], "relaxed_in": "r²SCAN", "starting_structure": "a calculated one from the Materials Project"}, "ground_state": {"method": "r²SCAN", "program": "our DFT code", "energy_above_hull_meV_per_atom": 94, "magnetic_order": "none"}, "run_times": {"this_property": ["Our DFT code, r²SCAN single point with density of states, 2 runs (3 atoms, 8×8×8 k-mesh, 17×17×17 k-mesh for the density of states): 7 to 13 s each on 4 vCPUs (Intel Xeon).", "Of these, the runs added for the analysis of the shells used 28 vCPU-seconds.", "Of these, the runs added for the analysis of the band edges used 52 vCPU-seconds."]}}